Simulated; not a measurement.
{"formula": "Ba2Sc2O5", "space_group": "Ima2", "property": "band gap under pressure", "method": {"name": "r²SCAN, from cells of slightly less and more volume with the shape and atoms relaxed, at 0 K", "program": "dft", "known_error": "In our tests of r²SCAN on nine mostly stiff crystals without moments, the gap's dE/d ln V was on average 1.0 eV from the measured one and its dE/dP 7 meV per GPa, though a soft crystal's error per GPa can be many times that."}, "notes": ["The remaining notes are on the crystal's structure and ground state.", "The gap in r²SCAN is typically 20 to 30% too narrow, by our tests."], "caution": "Some of these results are doubtful; see the notes after them.", "values": {"gap_slope_with_pressure_meV_per_GPa": -8.3, "gap_slope_with_log_volume_eV": 0.89, "least_direct_gap_slope_with_log_volume_eV": 0.89, "hydrostatic_bulk_modulus_GPa": 108}, "structure": {"cell": {"a": 16.311, "b": 6.064, "c": 5.935}, "sites": [["Ba", "8c", 0.109, 0.0136, 0], ["Sc", "4a", 0, 0, 0.497], ["Sc", "4b", 0.25, 0.5676, 0.0267], ["O", "4b", 0.25, 0.6573, 0.3466], ["O", "8c", 0.0076, 0.7469, 0.2489], ["O", "8c", 0.1372, 0.0493, 0.4856]], "relaxed_in": "r²SCAN", "starting_structure": "a calculated one from the Alexandria database"}, "ground_state": {"method": "r²SCAN", "program": "dft", "energy_above_hull_meV_per_atom": 33, "band_gap_eV": 3.22, "magnetic_order": "none"}, "notes_on_the_results": {"notes": ["With 2% less and more volume (steps of 0.02 in ln V), and the shape and atoms relaxed, the pressure changes by +2.25 and −2.06 GPa, which is a bulk modulus of 108 GPa. Each 1% of volume changes a by 0.32%, b by 0.34% and c by 0.34%.", "The r²SCAN gap changes by −20 meV when squeezed and by +16 meV when stretched, so dE/d ln V is 0.89 eV and dE/dP is −8.3 meV per GPa.", "The gap stays direct, so the least direct gap has nearly the same slope.", "A slope of under 1 eV in the volume is within the method's error, so even its sign is unsure.", "The remaining notes are on the crystal's structure and ground state.", "Another structure of this formula, one from the Materials Project in space group Pbam, lies 15 meV per atom below the crystal."]}, "run_times": {"this_property": ["r²SCAN relaxation in a fixed cell, 6 runs (18 atoms, 144 k-points): from 17 s (1 step) to 37 s (5 steps) on 16 vCPUs (AMD EPYC), summing to 2.7 min.", "r²SCAN single point with band energies, 3 runs (18 atoms, 32 k-points, bands at 31 k-points): 30 to 33 s each on 4 vCPUs (AMD EPYC), summing to 96 s.", "Together these used 50 vCPU-minutes."]}}